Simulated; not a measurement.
{"formula": "Na3Tl3MnCl8", "space_group": "R-3m", "property": "electric field gradients and quadrupole couplings", "method": {"name": "r²SCAN+U+rVV10 (U = 1.7 eV on Mn)", "program": "dft", "known_error": "In our tests on 74 crystals, none a known magnet or with a U, 83 quadrupole couplings lay typically 10% from the measured ones, but small ones can be far off, and in four salts with nearly degenerate d orbitals Fe's Mössbauer splittings were mostly 1.6 to 3 times too large."}, "notes": ["The gradients are for atoms at rest. Vzz is the tensor's principal value of largest size. A coupling is the size of eQVzz/h, for the isotope's tabulated quadrupole moment Q (Stone, IAEA, INDC(NDS)-0833, 2021). A site's number counts its element's sites in the structure's order.", "Spin–orbit coupling is left out, which can move the gradients at and beside Tl. In our tests it moved some heavy elements' by next to nothing, and Bi's in Bi₂Se₃ by over half.", "We haven't compared a gradient at Tl with measurement, so the known error doesn't cover it.", "The gradients are those of the magnetic state, whose order, uneven filling of the orbitals or slight distortion can give a site a gradient or an asymmetry that the structure's symmetry forbids. Where it makes a site's atoms differ, the largest is given. An NQR line leaves out the hyperfine field of that order, which would split it.", "The remaining notes are on the crystal's structure and ground state.", "In our tests on five chlorides and bromides, the gap in r²SCAN with a U was up to 1.5 eV too narrow.", "With spin–orbit coupling a gap in r²SCAN+U+rVV10 is usually too narrow, so it needn't be nearer the real one than the gap without.", "r²SCAN+U+rVV10 can choose the wrong magnetic order, or give one to a crystal that really has none."], "caution": "The crystal's structure or ground state is in some doubt; see the notes after the results.", "values": {"sites": {"Na": {"Vzz_1e21_V_per_m2": 0.33, "asymmetry": 0.13, "isotope": "23Na", "quadrupole_coupling_size_MHz": 0.838, "highest_NQR_line_MHz": 0.42}, "Tl": {"Vzz_1e21_V_per_m2": -9.32, "asymmetry": 0.35}, "Mn": {"Vzz_1e21_V_per_m2": 0.39, "asymmetry": 0.0, "isotope": "55Mn", "quadrupole_coupling_size_MHz": 3.12, "highest_NQR_line_MHz": 0.936}, "Cl1": {"Vzz_1e21_V_per_m2": 1.56, "asymmetry": 0.0, "Vzz_axis": "along c", "isotope": "35Cl", "quadrupole_coupling_size_MHz": 3.09, "highest_NQR_line_MHz": 1.54}, "Cl2": {"Vzz_1e21_V_per_m2": 3.08, "asymmetry": 0.51, "Vzz_axis": "towards a neighbouring Mn", "isotope": "35Cl", "quadrupole_coupling_size_MHz": 6.08, "highest_NQR_line_MHz": 3.17}}}, "structure": {"cell": {"a": 7.989, "c": 22.167}, "sites": [["Na", "9d", 0.5, 0, 0.5], ["Tl", "9e", 0.5, 0, 0], ["Mn", "3b", 0, 0, 0.5], ["Cl", "6c", 0, 0, 0.2359], ["Cl", "18h", 0.1539, 0.8461, 0.5651]], "relaxed_in": "r²SCAN+U+rVV10 (U = 1.7 eV on Mn)", "starting_structure": "a calculated one from the Alexandria database"}, "ground_state": {"method": "r²SCAN+U+rVV10", "program": "dft", "energy_above_hull_meV_per_atom": 39, "magnetic_order": "antiferromagnetic", "kind_of_order_is_decided_in_this_method": false}, "notes_on_the_results": {"notes": ["By Löwdin's projections, Cl1's p orbital along the axis of Vzz holds 1.84 electrons, and the two across it 1.88 each on average; Cl2's p orbital along the axis of Vzz holds 1.87 electrons, and the two across it 1.88 each on average. These counts move charge from anions to cations, so they compare only between sites with like neighbours, and to about 0.03 electron. In our tests an imbalance of under 0.2 electron followed the gradient poorly.", "The remaining notes are on the crystal's structure and ground state.", "The magnetic order is undecided, since the lowest states are too close to rank with confidence. The spins lie 8.0 Å or more apart and hardly couple, so they would be paramagnetic at all but the lowest temperatures.", "The ground state's band edges weren't searched for again with spin–orbit coupling, so its gap with that may be too wide."]}, "run_times": {"this_property": ["r²SCAN+U+rVV10 single point with electric field gradients (30 atoms, 64 k-points, spin-polarised): 71 s on 16 vCPUs (AMD EPYC).", "r²SCAN+U+rVV10 single point (30 atoms, 64 k-points, spin-polarised): 2.1 min on 16 vCPUs (Intel Xeon).", "Together these used 52 vCPU-minutes."]}}